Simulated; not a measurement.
{"film": "amorphous In–Ga oxide (In:Ga = 1:5)", "defect": "two H in an oxygen vacancy", "method": "Plane-wave PAW DFT in VASP 6.6.1, with the potentials In_d, Ga_d_GW, Zn, O and H, at 450 eV, in a periodic amorphous cell of about 72 metal atoms, made self-consistent at the one k-point (¼, ¼, ¼). Each run begins with a rough one in PBEsol, which in a charged cell gives a BRMIX warning, as it starts from neutral atoms. Every run is a single point at a structure that r²SCAN relaxed in our DFT code, in a cell that a learned potential had quenched. A defect's structure is a minimum from a search about one site. It needn't be the lowest there, nor its charge the stable one. The cell has one defect for about 100 O, and a uniform background cancels any charge. Its O are matched to the perfect film's by the least movement, which also names any vacant site, and a distance from the defect is from the nearest of that site and its H. r²SCAN and LAK are meta-GGAs, and HSE06 is a screened hybrid. A quadrupole coupling, as NMR sees it, is C_Q = eQV_zz/h, where V_zz is the largest principal value in size of the electric field gradient at the nucleus, with the atoms at rest and no spin. η is that tensor's asymmetry, from 0 to 1, and near 1 the sign of C_Q means little. Q is 2.85783 for ²H, −25.58 for ¹⁷O, 772 for ¹¹⁵In, 107 for ⁷¹Ga and 122 for ⁶⁷Zn, in mb (Pyykkö, Mol. Phys. 116, 1328, 2018), the last good to 8%. The cores are frozen, so their polarisation is left out. The atoms described are any H, any hydroxyl's O, the nearest metal to any H on metal and, where electrons are trapped, the nearby metal or pair of metals whose spheres gain most s electrons in r²SCAN. Beside an H, those must also match the metals that hold the electrons in our DFT code. If that leaves no O or no metal, the most changed one is added, which is that within 4 Å whose 1s level the defect moves most, up or down. In, Ga and Zn count as bonded to O within 2.65, 2.35 and 2.5 Å, and to H within 2.45, 2.2 and 2.25, and H to O within 1.3.", "film's_making": "The film is modelled by 8 cubic, periodic and stoichiometric cells of 180 atoms, with no surface and no hydrogen of their own. A learned potential cooled each from a melt, at 10 K/ps from 1,900 to 700 K, at no pressure. r²SCAN relaxed the cells to zero pressure, though a cube keeps a shear stress of about 1 GPa, and aged them: it put a vacancy (neutral, and +2) or a proton at each O, or a hydride beside each metal atom, relaxed, undid that and relaxed again, and kept any form that was over 0.04 eV lower with no O–O or metal–metal bond. A wider search can still find lower ones. A sputtered or ALD film isn't made so, and its structure may differ.", "known_errors": "Against PySCF's r²SCAN with all electrons in 11 small molecules, the gradients at In, Ga and Zn were on average 10 to 12% too small with the usual potentials, and 2 to 4% with semicore ones, which free the next s and p shells. With either they were about 4% too small at O, and 3% too large at H. In four cells of amorphous InGaZnO₄, semicore potentials raised In's by 10%, Ga's by 9% and Zn's by 4%. No value here is corrected for that. In five defects' cells with the usual potentials, a cutoff of 600 eV or four k-points moved an element's in r²SCAN by under 1% on average. No larger cell was tried, and no second code has repeated a film.", "lab_check": "Against seven measured couplings of Zn, Ga and O in crystalline oxides and hydroxides, r²SCAN's median miss was 20%, which misses our bar of 15%, LAK's 20% and HSE06's 18%. r²SCAN's were 20 to 26% too small at three Ga, 43% at the one Zn, and up to 17% too large at three O. With semicore potentials, which we tried afterwards, its median miss was 18%. We found none at In or H, or in a film.", "series": "Quadrupole couplings: pairs of H in oxygen vacancies in amorphous In–Ga oxide (In:Ga = 1:5)", "cell": {"name": "cell 7, site 94", "atoms_with_no_defect": "In12 Ga60 O108", "side_Å": 12.94, "film's_density_g/cm³": 5.5}, "charge": "+2", "hydrogen_is": "one H on metal and a hydroxyl", "metals_about_the_vacant_site_in_the_perfect_film": "Ga3", "atoms_within_4_Å_of_the_defect_or_described_below,_by_their_numbers_in_this_cell,_xyz_in_Å": "the vacant site: 0.45 0.03 0.25; H 179: 0.00 0.00 0.00; H 180: 0.01 2.67 -1.35; O 163: 0.63 2.73 -0.59; Ga 37: -0.62 -1.26 -0.73; O 81: -0.85 2.32 -2.84; Ga 70: -0.32 1.95 0.99; Ga 16: 2.51 0.55 1.00; O 83: -1.41 4.44 -1.34; Ga 29: -2.28 2.85 -1.53; O 158: 2.54 0.60 -0.83; In 9: 2.39 2.60 -1.85; O 94: -1.89 1.71 -0.15; O 156: 1.39 1.77 1.84; O 86: 1.29 4.27 -3.09; In 7: -0.12 4.91 0.18; O 73: -1.33 0.87 2.21; O 133: 0.56 -2.66 -0.64; Ga 40: -0.02 0.75 -3.42; O 177: 0.18 -0.93 -2.67; Ga 51: -0.24 3.68 -4.03; O 84: -1.59 -2.24 1.04; O 89: -2.46 -1.24 -1.18; O 129: 2.76 -0.87 2.19; O 115: 1.83 1.11 -3.44; O 102: -0.74 3.63 1.73; O 98: 1.82 5.35 -0.51; In 11: 2.54 -0.88 -2.38; Ga 46: 1.28 5.99 -2.17; O 87: 3.22 -2.12 -0.82; Ga 43: -3.19 1.40 1.16; Ga 12: 2.15 -3.27 0.20; O 97: 1.30 -3.22 1.98; O 170: -1.32 5.16 -3.93; In 10: -2.58 -1.23 2.61; Ga 47: -0.48 -3.13 2.30; O 164: -0.80 -1.78 3.51", "nuclei": [{"nucleus": "²H of atom 179", "is": "an H on metal", "neighbours_(and_how_many_O_each_metal_has)": "Ga at 1.58 Å (4 O); nearest O at 2.56 and 2.73 Å", "C_Q_MHz": {"r²SCAN": 0.082, "LAK": 0.086, "HSE06": 0.083}, "η": {"r²SCAN": 0.06, "LAK": 0.07, "HSE06": 0.07}}, {"nucleus": "²H of atom 180", "is": "a hydroxyl's H", "neighbours_(and_how_many_O_each_metal_has)": "nearest O at 0.981 and 1.75 Å; its O has Ga at 2.00 Å (5 O), In at 2.17 Å (6 O), In at 2.43 Å (5 O)", "C_Q_MHz": {"r²SCAN": 0.237, "LAK": 0.235, "HSE06": 0.238}, "η": {"r²SCAN": 0.13, "LAK": 0.14, "HSE06": 0.13}}, {"nucleus": "¹⁷O of atom 163", "is": "a hydroxyl's O", "neighbours_(and_how_many_O_each_metal_has)": "Ga at 2.00 Å (5 O), In at 2.17 Å (6 O), In at 2.43 Å (5 O); H at 0.981 Å", "from_the_defect_Å": 0.98, "in_the_perfect_film": "Ga at 1.93 Å (6 O), In at 2.04 Å (6 O), In at 2.13 Å (5 O)", "moved_from_there_Å": 0.11, "in_the_perfect_film_in_r²SCAN": {"C_Q_MHz": -5.18, "η": 0.95}, "C_Q_MHz": {"r²SCAN": 5.2, "LAK": 5.24, "HSE06": 5.28}, "η": {"r²SCAN": 0.75, "LAK": 0.87, "HSE06": 0.71}}, {"nucleus": "⁷¹Ga of atom 37", "is": "the nearest metal to an H on metal", "neighbours": "O at 1.83, 1.90, 2.12 and 2.24 Å; H at 1.58 Å; nearest metal Ga at 2.88 Å", "from_the_defect_Å": 1.58, "in_the_perfect_film": "O at 1.82, 1.83, 1.90, 2.15 and 2.26 Å; nearest metal Ga at 2.90 Å", "moved_from_there_Å": 0.12, "in_the_perfect_film_in_r²SCAN": {"C_Q_MHz": 28.6, "η": 0.24}, "C_Q_MHz": {"r²SCAN": 32.2, "LAK": 32.5, "HSE06": 33.2}, "η": {"r²SCAN": 0.22, "LAK": 0.21, "HSE06": 0.22}}], "other_atoms_within_4_Å": {"columns": "the atom (and its neighbours), its distance from the defect in Å, C_Q in MHz in the perfect film in r²SCAN, the same here in r²SCAN, LAK and HSE06, and η here in r²SCAN", "rows": ["O 81 (Ga3) 1.75 6.76 5.59 5.37 5.70 0.21", "Ga 70 (5 O, was 6 O) 2.20 -4.0 7.6 7.9 7.8 0.79", "Ga 16 (4 O, was 5 O) 2.26 -10.2 18.6 18.7 19.5 0.98", "O 83 (InGa2) 2.27 5.68 5.67 5.32 5.88 0.47", "Ga 29 (4 O) 2.31 17.5 27.9 28.1 29.0 0.25", "O 158 (In2Ga, was In2Ga2) 2.42 2.64 -5.44 -5.21 -5.58 0.70", "In 9 (6 O) 2.43 -281 209 206 217 0.81", "O 94 (Ga3) 2.44 4.10 4.66 4.36 4.83 0.51", "O 156 (Ga3) 2.54 -5.20 6.12 5.65 6.36 0.55", "O 86 (In2Ga2) 2.69 -2.13 -1.95 -1.87 -1.95 0.78", "In 7 (5 O) 2.72 161 247 243 258 0.12", "O 73 (InGa3) 2.73 4.28 4.33 4.08 4.47 0.78", "O 133 (Ga3) 2.79 4.79 4.75 4.50 4.93 0.69", "Ga 40 (4 O) 2.82 22.1 21.2 21.1 21.8 0.54", "O 177 (InGa3) 2.83 2.54 -2.56 -2.51 -2.57 0.98", "Ga 51 (4 O) 2.88 -14.8 -15.2 -15.3 -16.0 0.18", "O 84 (InGa3) 2.94 -2.48 2.65 2.49 2.80 0.83", "O 89 (Ga3) 3.00 6.58 6.33 6.00 6.50 0.57", "O 129 (Ga3) 3.16 5.31 5.57 5.28 5.74 0.71", "O 115 (In3Ga) 3.18 -2.19 -2.32 -2.24 -2.35 0.54", "O 102 (In2Ga) 3.31 4.23 4.39 4.04 4.65 0.28", "O 98 (InGa2) 3.34 3.57 3.74 3.50 3.87 0.07", "In 11 (6 O) 3.48 127 171 168 179 0.88", "Ga 46 (4 O) 3.65 25.9 24.8 24.9 25.5 0.75", "O 87 (InGa2) 3.67 5.38 5.34 4.94 5.60 0.23", "Ga 43 (5 O) 3.67 20.0 21.5 21.5 22.0 0.58", "Ga 12 (5 O) 3.72 15.1 13.2 13.4 13.7 0.75", "O 97 (Ga3) 3.78 5.92 6.06 5.65 6.25 0.24", "O 170 (Ga3) 3.83 5.62 5.54 5.16 5.77 0.65", "In 10 (5 O) 3.87 -297 -292 -290 -307 0.67", "Ga 47 (4 O) 3.89 15.5 15.3 15.4 15.8 0.93", "O 164 (InGa2) 3.94 4.70 4.66 4.28 4.89 0.10"]}, "run_times": ["r²SCAN ground state, with core levels and field gradients, in VASP, 2 runs (180 to 181 atoms): 568 to 580 s each on 16 vCPUs (Intel Xeon).", "LAK ground state, with core levels and field gradients, in VASP (181 atoms): 1,067 s on 16 vCPUs (AMD EPYC).", "HSE06 ground state, with core levels and field gradients, in VASP (181 atoms): 3,182 s on 16 vCPUs (AMD EPYC)."]}